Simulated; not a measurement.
{"formula": "SrZn3Sb3", "space_group": "P6_3/m", "property": "Mössbauer parameters", "of": {"nucleus": "121Sb"}, "method": {"name": "r²SCAN+rVV10", "program": "dft", "known_error": "In our tests its isomer shifts missed 16 measured ones by 0.5 mm/s on average, and its quadrupole couplings missed 83 measured ones of various elements, three of them Sb's, by 10% in the median."}, "notes": ["The parameters are for atoms at rest. Velocities are for the γ ray of 37.13 keV. The coupling is eQVzz, for the ground level's tabulated quadrupole moment Q of −543 mb (Stone, IAEA, INDC(NDS)-0833, 2021).", "The isomer shift is against InSb, from the density at the nucleus by a straight line that is fitted to the measured shifts of 16 sites. In our tests that line put InSb itself at +0.47 mm/s, and not at zero. How well it ranks similar crystals hasn't been tested.", "Spin–orbit coupling is left out, which can move the gradients at and beside Sb. In our tests it moved some heavy elements' by next to nothing, and Bi's in Bi₂Se₃ by over half."], "structure": {"cell": {"a": 10.412, "c": 4.444}, "sites": [["Sr", "2c", "1/3", "2/3", 0.25], ["Zn", "6h", 0.4099, 0.0618, 0.25], ["Sb", "6h", 0.4004, 0.3097, 0.25]], "relaxed_in": "r²SCAN+rVV10", "starting_structure": "a calculated one from the Alexandria database"}, "values": {"sites": {"Sb": {"isomer_shift_mm_per_s": 0.5, "quadrupole_coupling_mm_per_s": -3.76, "Vzz_1e21_V_per_m2": 8.57, "asymmetry": 0.3, "Vzz_axis": "at right angles to c"}}}, "ground_state": {"method": "r²SCAN+rVV10", "program": "dft", "energy_above_hull_meV_per_atom": 104, "magnetic_order": "none"}, "notes_on_the_results": {"notes": ["By Löwdin's projections, Sb's valence shell holds 1.73 s and 4.21 p electrons, of which the p orbital along the axis of Vzz holds 1.36 electrons, and the two across it 1.42 each on average. These counts move charge from anions to cations, so they compare only between sites with like neighbours, and to about 0.03 electron. In our tests an imbalance of under 0.2 electron followed the gradient poorly. In a few test crystals an s electron was worth about −19 mm/s of shift, and a p electron +1."]}, "run_times": {"this_property": ["r²SCAN+rVV10 single point with electric field gradients, 2 runs (14 atoms): 14 s (275 k-points) and 24 s (504 k-points) on 16 vCPUs (Intel Xeon).", "r²SCAN+rVV10 single point (14 atoms, 275 k-points): 18 s on 16 vCPUs (Intel Xeon).", "Together these used 15 vCPU-minutes."]}}